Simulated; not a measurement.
{"formula": "Ca3AsN", "space_group": "Pnma", "property": "point defect", "of": {"defect": "C on N's site"}, "method": {"name": "r²SCAN supercell at one k-point, searched from several starting structures in PBEsol, relaxed in VASP, given its energies by single points in our DFT code, corrected for its size, and set against HSE06's band edges", "program": "VASP 6.6.1 for the supercells' structures, with our DFT code for their energies, our DFT code for the band edges and the permittivity, our DFT code for the search for higher spins, and pydefect 0.10.1 for the correction", "known_error": "Twenty-four acceptors' levels were 0.26 eV from measured ones on average, and mostly too deep; formation energies were 0.5 eV off for Schottky and Frenkel pairs, nearly all in halides, and a like calculation of neutral oxygen vacancies was 0.8 eV off. All those tests but the oxygen vacancies' had VASP's energies for the supercells, and not our DFT code's. For those energies the cells weren't relaxed again in our DFT code, which would usually change the energies only slightly. A capture's relaxation and emission peak are more sensitive to that."}, "notes": ["Charges from +3 to −1 were calculated, in a supercell of 60 atoms whose images lie 9.5 Å apart. There, at one mean-value k-point, away from Γ, VASP relaxed 17 defect structures with PBEsol, and then, with r²SCAN, the best at each charge that the defect held. A relaxation stops, often at its first step in the second functional, once it is predicted to gain under 4 meV more in the first or 8 meV in the second, and that gain is counted. One that runs out of steps may have up to 50 meV left. The size correction (after Kumagai and Oba) uses a static permittivity of 23 to 26 by axis.", "N₂ is taken as no richer than at 1000 K and 1 bar, and all else is at 0 K.", "The remaining notes are on the crystal's structure and ground state.", "The gap in r²SCAN is typically 20 to 30% too narrow, by our tests."], "structure": {"cell": {"a": 6.699, "b": 9.502, "c": 6.701}, "sites": [["Ca", "4c", 0.0062, 0.25, 0.0396], ["Ca", "8d", 0.2186, 0.0204, 0.7186], ["As", "4c", 0.4834, 0.25, -0.0019], ["N", "4a", 0, 0, 0]], "relaxed_in": "r²SCAN", "starting_structure": "a measured one from the Crystallography Open Database"}, "values": {"host_band_gap_eV": 1.7, "stable_charges": null, "transition_levels": [{"charges": "+3/+1", "above_valence_band_eV": null, "below_conduction_band_eV": null}, {"charges": "+1/0", "above_valence_band_eV": null, "below_conduction_band_eV": null}, {"charges": "0/-1", "above_valence_band_eV": null, "below_conduction_band_eV": null}], "formation_energy_with_fermi_level_at_valence_band_top_eV": {"+3": null, "+2": null, "+1": null, "0": 1.62, "-1": 2.53}, "formation_energy_with_fermi_level_in_mid_gap_eV": null, "growth_for_these_energies": {"favours_the_defect": "most", "chemical_potentials_from_elements_at_0_K_eV": {"C": -0.47, "N": -2.98}, "in_equilibrium_with": ["elemental Ca", "solid Ca₅As₃ from the Materials Project", "solid Ca₂C₃ from our own calculations"]}, "unpaired_electrons": {"+3": null, "+1": null, "0": 1, "-1": 0}, "capture_of_a_carrier": {"charge_before": -1, "captures": "hole", "zero_phonon_line_eV": 0.9, "relaxation_energy_eV": 0.36, "mean_phonon_energy_meV": 38, "huang_rhys_factor": 9.4, "classical_barrier_to_nonradiative_capture_eV": 0.21, "emission_peak_if_radiative_eV": 0.55, "emission_width_at_300_K_eV": 0.35}}, "ground_state": {"method": "r²SCAN", "program": "our DFT code", "energy_above_hull_meV_per_atom": 0, "magnetic_order": "none"}, "notes_on_the_results": {"notes": ["Aligned by the mean electrostatic potential, HSE06's valence-band top lies 0.32 eV below r²SCAN's, and its conduction-band bottom 0.13 eV above r²SCAN's, whose gap is 1.25 eV with the supercell's settings. Unless it is said below, a deep level stays put while those edges move, so its depth changes by that edge's shift.", "The formation energies and levels are from single points in our DFT code with r²SCAN, at the same k-point, on the structures that VASP relaxed: the perfect cell's and the defect's at charges of +3, +2, +1, 0 and −1. The elements' energies are our DFT code's too, as the chemical potentials are. The structures, the spins, the orbitals that decide which states count and the relaxation that follows a capture are VASP's. So are r²SCAN's own gap and band edges above.", "At a charge of −1, it has 6 Ca at 2.42 Å, where N had 6 Ca at 2.39 Å. At a charge of 0, with one unpaired electron and 67% of the atoms' spin on one C, it has 6 Ca at 2.43 to 2.48 Å, where N had 6 Ca at 2.39 Å. At a charge of +1, with two unpaired electrons and 60% of the atoms' spin on one C, it has 6 Ca at 2.48 to 2.51 Å, where N had 6 Ca at 2.39 Å. At a charge of +3, with two unpaired electrons and 51% of the atoms' spin on one C, one N and one Ca, it has 1 N at 1.23 Å and 5 Ca at 2.25 to 2.59 Å, where N had 6 Ca at 2.39 Å (of which 1 Ca is now 3.38 Å away), and lies 0.6 Å off the site, and one N atom has moved 4.1 Å towards the defect's site.", "Where a closed shell's last filled and first empty orbitals lay close in energy and were at least partly localised, our DFT code relaxed it in r²SCAN both without spin and as a triplet. For the charge of +3, where they lay 0.33 eV apart, the triplet was then relaxed in VASP too, and there it lies 0.29 eV lower than the closed shell, and so takes its place. No state with opposed spins and no net moment was sought.", "At a charge of −1 the defect can capture a hole from the valence-band top, which frees 0.90 eV. The atoms then move, by 2.1 amu^½ Å in mass-weighted distance, and give 0.36 eV to phonons, so the emission peaks at 0.55 eV. Of that relaxation, 0.17 eV is the correction for the cell's size, mostly for the ions' polarisation beyond it. The motion and its forces are only those within the cell. By the forces that set off that motion, the phonons' mean energy is 38 meV, and so the Huang–Rhys factor is 9.4. That makes the band 0.27 eV wide at half its height in the cold, and 0.35 eV at 300 K. The two states' parabolas cross 0.21 eV up, which is the classical barrier to capture without light. Any error in HSE06's gap passes into these energies. Stiff modes rule the phonons' mean energy, so the Huang–Rhys factor is a lower bound. In our tests in GaN, this method's emission peaks were 0.15 to 0.9 eV too low.", "This method gives each carrier all of its band edge's move from r²SCAN to HSE06, or none of it, though a carrier may really take a part. Carriers that several atoms near the defect share are given none, which may leave the calculated state too low at a charge of +1. That leaves the list of stable charges and the levels (+3/+1) and (+1/0) unsettled.", "Each charge's spin was chosen at a k-point that splits degenerate levels, and in PBEsol unless another came close there or a triplet was run as above, so a higher one may be the true one. Only the nearest neighbours are listed, so longer bonds may be left out.", "With two or more holes, this defect may have a lower structure than the search found, since the atoms around it can then bond or move in more ways than were tried. So the values that this is likeliest to change aren't given, and the others are for the structures that were found."]}, "run_times": {"this_property": ["Our DFT code, r²SCAN single point (20 atoms, 24 k-points): 12 s on 4 vCPUs (Intel Xeon).", "Our DFT code, HSE06 single point (20 atoms, 32 k-points): 69 s on 32 vCPUs (Intel Xeon).", "Our DFT code, r²SCAN single point with band energies (20 atoms, 54 k-points, bands at 4 k-points): 23 s on 4 vCPUs (Intel Xeon).", "Our DFT code, r²SCAN DFPT Γ-point phonons, permittivity and Born charges with their ground state (20 atoms, 72 k-points, further k-points of its own for the field's response): 3.4 min on 16 vCPUs (AMD EPYC).", "pydefect, finite-size charge corrections, 22 runs: 2 to 4 s each on 4 vCPUs, summing to 54 s.", "Our DFT code, r²SCAN relaxation of a supercell's atoms, to compare its spins, 2 runs (60 atoms, 1 k-point): 2.6 min (2 steps) and 7.0 min (spin-polarised, 6 steps) on 4 vCPUs (Intel Xeon).", "Our DFT code, r²SCAN single point, 6 runs (60 atoms, 1 k-point): from 27 s (charged cell) to 5.6 min (spin-polarised) on 4 vCPUs (Intel Xeon), summing to 15 min.", "Its runs, timed or not, include those on the perfect crystal, and any on an element, but not those behind its hull of competing phases."]}}